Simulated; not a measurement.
{"formula": "Co6(P3O10)(P2O7)2", "space_group": "P2_1/m", "property": "altermagnetism and spin splitting", "method": {"name": "r²SCAN+U (U = 2.3 eV on Co)", "program": "dft", "known_error": "Its classing of a given order agreed with a second analysis for all 137 antiferromagnets in our tests, so it is as sure as the calculated order and structure."}, "notes": ["These values belong to the calculated collinear order, which may well not be the real one, and another order would have others.", "The remaining notes are on the crystal's structure and ground state.", "r²SCAN+U can choose the wrong magnetic order, or give one to a crystal that really has none."], "caution": "Some of these results are doubtful; see the notes after them.", "values": {"is_altermagnet": false, "largest_spin_moment_within_a_sphere_μB": 2.77, "best_other_order_less_best_altermagnet_meV_per_magnetic_atom": -0.8}, "structure": {"cell": {"a": 5.28, "b": 26.49, "c": 6.336, "beta": 106.97}, "sites": [["Co", "4f", 0.1408, 0.1855, 0.278], ["Co", "4f", 0.2176, 0.0545, 0.689], ["Co", "4f", 0.1805, 0.5977, 0.0882], ["P", "2e", 0.571, 0.25, 0.1031], ["P", "4f", 0.2766, 0.1691, 0.81], ["P", "4f", 0.312, 0.025, 0.2058], ["P", "4f", 0.3076, 0.6082, 0.6291], ["O", "2e", 0.3706, 0.25, 0.2328], ["O", "2e", 0.8622, 0.25, 0.2214], ["O", "4f", 0.0872, 0.1649, 0.9515], ["O", "4f", 0.1543, 0.1929, 0.5901], ["O", "4f", 0.1416, 0.0482, 0.9896], ["O", "4f", 0.182, 0.0295, 0.3872], ["O", "4f", 0.1299, 0.5958, 0.3968], ["O", "4f", 0.1398, 0.6263, 0.775], ["O", "4f", 0.4219, 0.1194, 0.8016], ["O", "4f", 0.4, 0.5286, 0.1731], ["O", "4f", 0.4114, 0.5542, 0.7309], ["O", "4f", 0.4649, 0.1417, 0.3677], ["O", "4f", 0.5217, 0.2033, 0.9447]], "relaxed_in": "r²SCAN+U (U = 2.3 eV on Co)", "starting_structure": "a calculated one from the Materials Project"}, "ground_state": {"method": "r²SCAN+U", "program": "dft", "energy_above_hull_meV_per_atom": 11, "magnetic_order": "antiferromagnetic", "kind_of_order_is_decided_in_this_method": false}, "notes_on_the_results": {"notes": ["In the calculated order, spins are parallel out to 3.37 Å, and opposed in all of the Co1–Co1 pairs at 3.42 Å and in all of the Co2–Co2 pairs at 4.02 Å. An element's sites are numbered as they come in the structure. The real crystal's pattern can be another.", "It isn't an altermagnet, since an inversion takes one spin's atoms to the other's, which makes the two spins' bands the same at every k-point. Of the orders that were searched, the best altermagnet lies within 4 meV per Co of it, which is too close to rank. That compares the best order of each sort on the structure and k-points of the search's rougher runs, and so leaves out what each gains by relaxing.", "The remaining notes are on the crystal's structure and ground state.", "The magnetic order is undecided, since the lowest states are too close to rank with confidence.", "The ground state's Fermi level lies about 0.1 eV below a gap of about 2.7 eV, with 2 holes between them for every 74 atoms. A functional without exact exchange, or a high symmetry, can spread out a carrier that the real crystal traps.", "The crystal comes out as a metal with its U, which suits insulators: a U favours moments, and an order of charges or orbitals that would open a gap can be missed."]}}